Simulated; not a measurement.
{"formula": "YAgAl", "space_group": "C2/m", "property": "electric field gradients and quadrupole couplings", "method": {"name": "r²SCAN", "program": "dft", "known_error": "In our tests on 74 crystals, 83 quadrupole couplings of various elements lay typically 10% from the measured ones, and within 25% four times in five, though small ones can be far off."}, "notes": ["The gradients are for atoms at rest. Vzz is the tensor's principal value of largest size. A coupling is the size of eQVzz/h, for the isotope's tabulated quadrupole moment Q (Stone, IAEA, INDC(NDS)-0833, 2021)."], "caution": "Some of these results are doubtful; see the notes after them.", "structure": {"cell": {"a": 10.516, "b": 4.533, "c": 7.219, "beta": 131.37}, "sites": [["Y", "4i", 0.0404, 0, 0.2963], ["Ag", "4i", 0.3277, 0, 0.2764], ["Al", "4i", 0.3389, 0, 0.8909]], "relaxed_in": "r²SCAN", "starting_structure": "a calculated one from the Alexandria database"}, "values": {"sites": {"Y": {"Vzz_1e21_V_per_m2": 2.61, "asymmetry": 0.83}, "Ag": {"Vzz_1e21_V_per_m2": 5.82, "asymmetry": 0.15}, "Al": {"Vzz_1e21_V_per_m2": 1.86, "asymmetry": 0.0, "Vzz_axis": "at 84° to its shortest bond (to Ag)", "isotope": "27Al", "quadrupole_coupling_size_MHz": 6.61, "highest_NQR_line_MHz": 1.98}}}, "ground_state": {"method": "r²SCAN", "program": "dft", "energy_above_hull_meV_per_atom": 26, "magnetic_order": "none"}, "notes_on_the_results": {"notes": ["By Löwdin's projections, Al's p orbital along the axis of Vzz holds 0.85 electrons, and the two across it 0.93 each on average. These counts move charge from anions to cations, so they compare only between sites with like neighbours, and to about 0.03 electron. In our tests an imbalance of under 0.2 electron followed the gradient poorly.", "At Y and Ag, a coarser mesh of k-points may change the gradient by up to a quarter, or by 0.04 × 10²¹ V/m² where it is small.", "Where the asymmetry is near 1, Vzz's sign and axis say little.", "The remaining notes are on the crystal's structure and ground state.", "The crystal lies 26 meV per atom above another structure of this formula, one built by analogy with a form of CeAgGa, in space group Imm2."]}, "run_times": {"this_property": ["r²SCAN single point with electric field gradients, 2 runs (6 atoms): 16 s (1,440 k-points) and 31 s (3,240 k-points) on 16 vCPUs (Intel Xeon).", "r²SCAN single point (6 atoms, 756 k-points): 44 s on 4 vCPUs (Intel Xeon).", "Together these used 15 vCPU-minutes."]}}